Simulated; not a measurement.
{"formula": "Ta2Ru3Si2", "space_group": "R3m", "property": "relaxed structure and formation energy", "method": {"name": "r²SCAN", "program": "dft", "known_error": "On alloys and other crystals with few anions or none in our tests, it missed measured formation enthalpies by 0.05 eV per atom and volumes by 1.5% on average. Its competing phases and elements may have used any of our builds. Put on one zero, their energies agreed within 0.13 meV per atom in nine of ten, but about one magnetic run in fifty ended in another state."}, "notes": ["A learned potential took the relaxation's first steps, and DFT finished it. No distortion of lower symmetry was looked for, except any that an order of spins or orbitals brings, so the crystal may be unstable against one.", "The values with spin–orbit coupling rest on a further run, with no atom moved. All the others leave it out.", "The hull is built from a list of measured and predicted phases of these elements, in the same method. Most of those were relaxed by a learned potential and then loosely by DFT, which in a few left the potential's cell as it was.", "In our tests the cohesive energies of 22 transition metals missed by 0.4 eV per atom on average, and a compound carries its elements' errors in proportion.", "A label such as Ta1 counts that element's sites, in the structure's order.", "The formation energy is relative to bcc Ta, hcp Ru and diamond Si.", "Our list of phases has no other structure of this formula, so none was compared.", "In an intermetallic compound, boride, carbide or silicide of a transition metal, the gap in r²SCAN can be too wide as well as too narrow."], "caution": "Some of these results are doubtful; see the notes after them.", "structure": {"cell": {"a": 4.236, "c": 20.674}, "sites": [["Ta", "3a", 0, 0, 0], ["Ta", "3a", 0, 0, 0.4897], ["Ru", "3a", 0, 0, 0.1219], ["Ru", "3a", 0, 0, 0.619], ["Ru", "3a", 0, 0, 0.8715], ["Si", "3a", 0, 0, 0.2512], ["Si", "3a", 0, 0, 0.7413]], "relaxed_in": "r²SCAN", "before_relaxation": {"source": "a calculated one from the Open Quantum Materials Database", "space_group": "R3m", "cell": {"a": 4.264, "c": 20.821}, "sites": [["Ta", "3a", 0, 0, 0], ["Ta", "3a", 0, 0, 0.4893], ["Ru", "3a", 0, 0, 0.1218], ["Ru", "3a", 0, 0, 0.619], ["Ru", "3a", 0, 0, 0.8714], ["Si", "3a", 0, 0, 0.2515], ["Si", "3a", 0, 0, 0.741]]}}, "values": {"formation_energy_eV_per_atom": -0.619, "energy_above_hull_meV_per_atom": 28, "cohesive_energy_eV_per_atom": 6.92, "band_gap_eV": 0.44, "gap_is_direct": false, "least_direct_gap_eV": 1.14, "density_g_per_cm3": 11.19, "volume_Å3_per_atom": 15.3, "magnetic_order": "none", "formation_energy_with_spin_orbit_eV_per_atom": -0.62, "band_gap_with_spin_orbit_eV": 0.44, "least_direct_gap_with_spin_orbit_eV": 1.03, "dimensions_of_bonding": 3, "is_polar": true, "nearest_neighbours_Å": {"Ta–Ru": 2.52, "Ru–Si": 2.53}, "neighbours": {"Ta1": "5 Ru (1 at 2.52, 3 at 2.64 and 1 at 2.66 Å) and 6 Si (3 at 2.89 and 3 at 2.98 Å)", "Ta2": "7 Ru (3 at 2.55, 3 at 2.64 and 1 at 2.67 Å) and 3 Si at 2.97 Å", "Ru1": "4 Ta (1 at 2.52 and 3 at 2.55 Å), 4 Si (3 at 2.63 and 1 at 2.67 Å) and 3 Ru at 2.99 Å", "Ru2": "4 Si (1 at 2.53 and 3 at 2.55 Å), 4 Ta (3 at 2.64 and 1 at 2.67 Å) and 3 Ru at 2.96 Å", "Ru3": "4 Si (3 at 2.63 and 1 at 2.69 Å), 4 Ta (3 at 2.64 and 1 at 2.66 Å) and 6 Ru (3 at 2.96 and 3 at 2.99 Å)", "Si1": "7 Ru (3 at 2.55, 3 at 2.63 and 1 at 2.67 Å) and 3 Ta at 2.98 Å", "Si2": "5 Ru (1 at 2.53, 3 at 2.63 and 1 at 2.69 Å) and 6 Ta (3 at 2.89 and 3 at 2.97 Å)"}, "lowest_mixture_of_other_formulas": [{"formula": "TaRuSi", "space_group": "Pnma", "share_of_atoms": 0.643, "formation_energy_eV_per_atom": -0.709, "structure_is_by_analogy": true}, {"formula": "Ta2Ru5Si", "space_group": "Pbam", "share_of_atoms": 0.286, "formation_energy_eV_per_atom": -0.505, "structure_is_by_analogy": true}, {"formula": "RuSi", "space_group": "P2_13", "share_of_atoms": 0.071, "formation_energy_eV_per_atom": -0.66, "structure_is_from": "the Materials Project"}], "energy_above_that_mixture_meV_per_atom": 28}, "notes_on_the_results": {"notes": ["With a gap as narrow as this crystal's, r²SCAN can put the wrong valley lowest, as it does in Ge.", "The relaxed crystal is itself among the listed phases, one from OQMD.", "No moments survive from a start with parallel spins.", "The band gap is indirect, from Γ to the zone-boundary point k = (0, 0.5, 1). The least direct gap lies at the zone-boundary point k = (0, 0.5, 1). Here k is in the reciprocal axes of the conventional cell."]}, "run_times": {"relaxation_and_ground_state": ["The learned potential PET-MAD, first guess at the structure, which DFT may not use (7 atoms): 11 s on 4 vCPUs (AMD EPYC).", "r²SCAN single point, 3 runs (7 atoms): from 6 s (108 k-points) to 11 s (392 k-points) on 4 vCPUs (AMD EPYC), summing to 27 s.", "r²SCAN relaxation (7 atoms, 196 k-points, 7 steps): 17 s on 4 vCPUs (AMD EPYC).", "r²SCAN single point with band energies, 3 runs (7 atoms, 242 k-points): from 12 s (bands at 33 k-points) to 23 s (bands at 150 k-points) on 4 vCPUs (AMD EPYC), summing to 49 s.", "r²SCAN+SOC single point with band energies (7 atoms, 108 k-points, bands at 9 k-points): 15 s on 4 vCPUs (AMD EPYC).", "Together these used 7.9 vCPU-minutes."]}}